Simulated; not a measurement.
{"formula": "BaLa2ZnO5", "space_group": "I4/mcm", "property": "the electronic and static permittivities, Born charges and optical vibrations at Γ", "method": {"name": "the dielectric response, starting from the crystal as relaxed in PBE+D3", "program": "our DFT code", "run_in": "PBE+D3", "as_run": ["Our DFT code calculated the response to a field and the vibrations at Γ by perturbation theory in PBE+D3, for the relaxed crystal. The k-mesh may be coarse for the vibrations. It wasn't refined further, since a small error in their forces would change the static permittivity by under 4%."], "by_quantity": ["birefringence: PBE+D3, of the electrons alone, at long wavelengths; in size", "refractive index: PBE+D3, of the electrons alone, at long wavelengths"], "in_general": "Perturbation theory gives the electronic permittivity and, except in most magnets, the Born charges. Where it can't take the ground state's functional, another stands in. Harmonic vibrations give the ions' part. Against measurements, r²SCAN's electronic permittivity was typically 5% off (HSE06's 2%), at worst 31% high or 66% low, and the top frequency 3%. Across 120 crystals, r²SCAN's static permittivity was typically 4% off below 20, and 21% above. Our DFT code gives the electrons' response and force constants. A repeat uses VASP. Our own scripts take slopes where runs give only forces or Berry phases, impose symmetry and sum rules, find the modes, and apply Gonze and Lee's formulas."}, "caution": "Some of these results are doubtful; see the notes after them.", "values": {"electronic_permittivity": 4.83, "static_permittivity": 34.0, "refractive_index": 2.197, "birefringence": 0.027, "lowest_optical_vibration_at_Γ_in_cm⁻¹": 65, "highest_vibration_at_Γ_without_the_longitudinal_shift_in_cm⁻¹": 612, "highest_vibration_at_Γ_with_the_longitudinal_shift_in_cm⁻¹": 615}, "structure": {"cell": {"a": 6.881, "c": 11.6}, "sites": [["Ba", "4a", 0, 0, 0.25], ["La", "8h", 0.1746, 0.6746, 0], ["Zn", "4b", 0, 0.5, 0.25], ["O", "4c", 0, 0, 0], ["O", "16l", 0.1468, 0.6468, 0.3662]], "relaxed_in": "PBE+D3", "starting_structure": "a measured one from the Crystallography Open Database"}, "notes_on_the_results": {"notes": ["Our DFT code calculated the response to a field and the vibrations at Γ by perturbation theory in PBE+D3, for the relaxed crystal. The k-mesh may be coarse for the vibrations. It wasn't refined further, since a small error in their forces would change the static permittivity by under 4%.", "Electronic permittivity ε∞, with the ions held: 4.87 in the plane of a and b and 4.75 along c, with a mean of 4.83. Well below the gap and above the vibrations, the mean gives a refractive index of 2.197, and the birefringence is 0.027, with the lower index for a field along c.", "Born charges in e, as means over directions: Ba +2.73 (principal values +2.56, +2.56 and +3.09), La +4.15 (principal values +3.62, +4.22 and +4.61), Zn +2.00 (principal values +1.70, +1.70 and +2.60), O1 −2.75 (principal values −3.13, −3.13 and −1.99), O2 −2.57 (principal values −3.21, −2.28 and −2.23).", "Static permittivity, with the ions free and the cell held: 37.2 in the plane of a and b and 27.8 along c, with a mean of 34.0. Of the 29.2 that the ions add to the mean, 9.75 comes from the vibration at 129 cm⁻¹ (kinetic energy 46% La, 29% Zn and 24% O), 7.02 from that at 159 cm⁻¹ (57% O and 41% La) and 3.52 from that at 101 cm⁻¹ (70% Ba and 15% O). The lowest vibration that adds 0.1 or more is at 92 cm⁻¹ (70% Ba and 27% La), and adds 0.67. The polar vibrations' mean frequency, weighted by what each adds and taken over inverse squares, is 141 cm⁻¹.", "Optical vibrations at Γ, without the longitudinal shift, run from 65 to 612 cm⁻¹, and number 51. The lowest one's kinetic energy is 73% Ba and 26% La, and the highest one's 100% O. With the field that a long polar wave brings, the highest frequency in any direction is 615 cm⁻¹, and that vibration's kinetic energy is 88% O."]}, "run_times": {"this_calculation": ["Our DFT code, PBE+D3 DFPT Γ-point phonons, permittivity and Born charges with their ground state (18 atoms, 32 k-points, 64-point k-mesh for the field's response in a reduced basis): 2.9 min on 16 vCPUs (Intel Xeon)."]}}